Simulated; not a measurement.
{"formula": "Ba3Ag4Zn2", "space_group": "C2/m", "property": "electric field gradients and quadrupole couplings", "method": {"name": "r²SCAN", "program": "dft", "known_error": "In our tests on 74 crystals, 83 quadrupole couplings of various elements lay typically 10% from the measured ones, and within 25% four times in five, though small ones can be far off."}, "notes": ["The gradients are for atoms at rest. Vzz is the tensor's principal value of largest size. A coupling is the size of eQVzz/h, for the isotope's tabulated quadrupole moment Q (Stone, IAEA, INDC(NDS)-0833, 2021). A site's number counts its element's sites in the structure's order."], "caution": "Some of these results are doubtful; see the notes after them.", "structure": {"cell": {"a": 12.274, "b": 4.714, "c": 9.378, "beta": 103.77}, "sites": [["Ba", "2a", 0, 0, 0], ["Ba", "4i", 0.3354, 0, 0.3312], ["Ag", "4i", 0.0612, 0, 0.3869], ["Ag", "4i", 0.283, 0, 0.9375], ["Zn", "4i", 0.3871, 0, 0.7173]], "relaxed_in": "r²SCAN", "starting_structure": "a calculated one from the Alexandria database"}, "values": {"sites": {"Ba1": {"Vzz_1e21_V_per_m2": -2.98, "asymmetry": 0.22, "isotope": "137Ba", "quadrupole_coupling_size_MHz": 17.0, "highest_NQR_line_MHz": 8.56}, "Ba2": {"Vzz_1e21_V_per_m2": -2.66, "asymmetry": 0.22, "isotope": "137Ba", "quadrupole_coupling_size_MHz": 15.2, "highest_NQR_line_MHz": 7.65}, "Ag1": {"Vzz_1e21_V_per_m2": 8.37, "asymmetry": 0.25}, "Ag2": {"Vzz_1e21_V_per_m2": 8.64, "asymmetry": 0.42}, "Zn": {"Vzz_1e21_V_per_m2": 5.71, "asymmetry": 0.06, "Vzz_axis": "at 89° to its shortest bond (to Ag)", "isotope": "67Zn", "quadrupole_coupling_size_MHz": 16.8, "highest_NQR_line_MHz": 5.05}}}, "ground_state": {"method": "r²SCAN", "program": "dft", "energy_above_hull_meV_per_atom": 15, "magnetic_order": "none"}, "notes_on_the_results": {"notes": ["At Ba1, Ba2, Ag1 and Ag2, a coarser mesh of k-points may change the gradient by up to a quarter, or by 0.04 × 10²¹ V/m² where it is small."]}, "run_times": {"this_property": ["r²SCAN single point with electric field gradients, 2 runs (9 atoms): 23 s (768 k-points) and 51 s (1,620 k-points) on 16 vCPUs (AMD EPYC)."]}}